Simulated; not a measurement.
{"step": "a step that breaks Si6–Si156 and O237–H239 and forms Si6–H239, Si18–O237 and Si156–H239, which the search gave in place of Si–Si + H₂O → Si–OH + H–Si", "site": "one of the stack's own Si–Si bonds", "place": "0.1 Å into the amorphous Si₄O₅N₂ from interface 2, Si(001) under Si₄O₅N₂", "stack": "Si₄O₅N₂ on Si(001)", "model": "The clean cell has 236 atoms and is 11.5 × 11.5 Å in the plane. It repeats 18 Å of Si and 11 Å of amorphous Si₄O₅N₂, with no vacuum. In the plane the Si has r²SCAN's lattice constant (a = 5.444 Å). The film is one small, fully bonded network of about 2.4 g/cm³, which stands in for the glass. The channel's atoms with one, two and three bonds to O or N number 4, 4 and 1 at interface 1, and 4, 5 and 3 at interface 2. The cell is one of 48 networks that were annealed by switching bonds under a model of springs, with six H atoms on chosen sorts of site. The learned potential PET-MAD relaxed the lowest, and r²SCAN chose among eight for a low energy, a clean gap, a small field in the channel and a usual density. The cell was aged until 47 anneals and pushes with PET-MAD proposed nothing that r²SCAN put 0.01 eV lower. r²SCAN then relaxed its atoms and its period. A real interface has many local structures, and this is only one.", "method": "Plane-wave PAW DFT in our DFT code, with waves that fade out about a cutoff of 510 eV and end at 561, the one k-point (¼, ¼, ¼) and 0.01 eV of Gaussian smearing. A model of springs sketched routes for this step, with its possible partners and the sides from which they meet. PET-MAD and another learned potential followed those, and proposed 7 routes. The meta-GGA r²SCAN took a single point at each one's top, and relaxed the ends of each, with all atoms free in a fixed lattice. It ran a climbing-image nudged elastic band of five inner images on 3 of them, and the one with about the lowest top is given, with a preference for the named bonds and for low ends. The screened hybrid HSE06 then relaxed that route's ends and band again. The values in the double range-separated hybrid HISS are single points on HSE06's structures. The values in r²SCAN+rVV10 and the GGA RPBE are single points on r²SCAN's structures. The periodic images of each stage's fitted dipole are removed by this study's own model of layered dielectrics. Every functional's start, top and end were solved with a search for lower electronic states. This is one step at one site of one model, and another mechanism can be lower. The energies have no vibrations, tunnelling or temperature.", "known_errors": "Against 10 measured activation energies of H₂'s reaction with dangling bonds and of the H's loss, with zero-point terms, HSE06 was 0.35 eV off on average (16% of their size). That missed our marks, but beat predicting no change between like cases. The others' mean misses were: HISS 0.36 eV (17%), r²SCAN 0.39 eV (18%). At the Si and Ge of a channel, its barriers counted from H₂ in the gas were on average 0.33 eV too low (21%), and its energies to free an H atom 0.48 eV too high (18%). Some of the measured barriers count from H₂ dissolved in the oxide, which could move that first error by 0.1 eV (6%) either way. Those are all in Si, SiGe, SiC or SiO₂, and no other material's, passivant's or step's energy was checked. In 162 cases drawn at random, a wider search from another seed found a top over 0.1 eV lower in r²SCAN for 11, by up to 1.05 eV (65% of its barrier). In 124 cases, VASP's r²SCAN barrier on the same structures differed by 0.01 eV on average (0.9%).", "notes": ["The path was begun for the named step, so a more direct one between these ends can be much lower.", "In HSE06 and r²SCAN the step between the relaxed ends differs from its name, as Si18–O237 also forms, Si156–H239 also forms and Si156–O237 is parted at both ends."], "conventions": "The reaction energy is the end's less the start's. Each is this route's own local minimum, with the reactants or the products side by side, and their lowest form can lie well under it. Atoms keep their numbers in the clean stack, but for added ones and the site's own H, which follow those, and z runs across the layers. Each near atom is given in one periodic image, so a bond may cross the cell's edge. An IAO charge is an atom's charge in our DFT code's intrinsic atomic orbitals.", "bonds_in_HSE06": {"broken": ["Si6–Si156", "O237–H239"], "formed": ["Si6–H239", "Si18–O237", "Si156–H239"]}, "barrier_eV": {"HSE06": 2.17, "HISS": 2.4, "r²SCAN": 2.04, "r²SCAN+rVV10": 2.03, "RPBE": 1.88}, "reverse_barrier_eV": {"HSE06": 0.65, "HISS": 0.76, "r²SCAN": 0.66, "r²SCAN+rVV10": 0.65, "RPBE": 0.59}, "reaction_energy_eV": {"HSE06": 1.52, "HISS": 1.64, "r²SCAN": 1.38, "r²SCAN+rVV10": 1.38, "RPBE": 1.3}, "eV over the neutral site alone and H₂O in the gas": {"start": {"HSE06": 0.33, "HISS": 0.28, "r²SCAN": 0.11, "r²SCAN+rVV10": -0.12, "RPBE": 0.8}, "top": {"HSE06": 2.5, "HISS": 2.68, "r²SCAN": 2.15, "r²SCAN+rVV10": 1.92, "RPBE": 2.68}, "end": {"HSE06": 1.85, "HISS": 1.93, "r²SCAN": 1.49, "r²SCAN+rVV10": 1.26, "RPBE": 2.1}}, "agreement_of_the_functionals": {"spread_of_the_barrier": "0.52 eV, or 24% of HSE06's barrier", "all_give_the_reaction_energy_one_sign": true}, "paths": {"HSE06": {"distance_along_it_angstrom": [0.0, 0.89, 1.87, 2.82, 3.8, 4.55, 5.19], "uncorrected_energy_eV": [0.0, 0.16, 0.47, 0.76, 2.17, 1.59, 1.53], "lengths_angstrom": {"Si6–Si156": [2.26, 2.27, 2.29, 2.31, 2.5, 2.8, 2.82], "Si6–H239": [3.8, 3.34, 2.88, 2.45, 1.78, 1.58, 1.59], "Si18–O237": [3.05, 2.89, 2.73, 2.39, 1.91, 1.77, 1.76], "Si156–O237": [3.99, 3.73, 3.44, 3.04, 2.78, 3.03, 3.25], "Si156–H239": [3.08, 2.79, 2.57, 2.3, 1.78, 1.55, 1.54], "O237–H239": [0.96, 0.96, 0.96, 0.97, 1.49, 2.32, 2.64]}}, "r²SCAN": {"distance_along_it_angstrom": [0.0, 0.98, 2.03, 2.88, 3.8, 4.47, 5.22], "uncorrected_energy_eV": [0.0, 0.2, 0.53, 0.8, 2.05, 1.5, 1.39], "lengths_angstrom": {"Si6–Si156": [2.27, 2.27, 2.29, 2.32, 2.49, 2.77, 2.83], "Si6–H239": [3.8, 3.3, 2.81, 2.43, 1.79, 1.59, 1.59], "Si18–O237": [3.04, 2.88, 2.71, 2.38, 1.92, 1.78, 1.77], "Si156–O237": [3.99, 3.73, 3.39, 3.03, 2.81, 3.0, 3.26], "Si156–H239": [3.08, 2.79, 2.56, 2.3, 1.79, 1.57, 1.54], "O237–H239": [0.97, 0.97, 0.97, 0.98, 1.5, 2.24, 2.65]}}}, "hydrogen's_vibrations_in_r²SCAN": {"moving_atoms_with_all_others_held": ["H239"], "harmonic_modes_per_cm": {"start": [582, 1188, 3578], "top": ["1022i", 1018, 1255], "end": [763, 1203, 2183]}, "zero_point_energy_to_add_eV": {"barrier": {"H": -0.191, "D": -0.135}, "reverse_barrier": {"H": -0.116, "D": -0.082}, "reaction_energy": {"H": -0.074, "D": -0.053}}}, "rates": {"about": "Estimates as (kT/h) exp(−barrier/kT), with any zero-point term above, and with no entropy or tunnelling. They are for atoms that already lie as at that end, so the supply of a reactant isn't in them. A barrier under 0.15 eV has none, nor has a path with no top between its ends, or an end that is held or that lies over a dip. The isotope ratio is from the harmonic partition functions of the modes above. An error of 0.1 eV is a factor of 18 at 125 °C, and of 6 at 400 °C.", "forward at 125 °C": {"log10_per_second": {"HSE06": -12.1, "HISS": -15.0, "r²SCAN": -10.5, "r²SCAN+rVV10": -10.4, "RPBE": -8.5}, "spread_in_decades": 6.5, "rate_over_that_with_D_for_every_moving_H": 5.5}, "forward at 400 °C": {"log10_per_second": {"HSE06": -1.7, "HISS": -3.4, "r²SCAN": -0.7, "r²SCAN+rVV10": -0.6, "RPBE": 0.5}, "spread_in_decades": 3.9, "rate_over_that_with_D_for_every_moving_H": 2.9}, "reverse at 125 °C": {"log10_per_second": {"HSE06": 6.2, "HISS": 4.8, "r²SCAN": 6.0, "r²SCAN+rVV10": 6.2, "RPBE": 6.9}, "spread_in_decades": 2.1, "rate_over_that_with_D_for_every_moving_H": 2.8}, "reverse at 400 °C": {"log10_per_second": {"HSE06": 9.1, "HISS": 8.3, "r²SCAN": 9.1, "r²SCAN+rVV10": 9.1, "RPBE": 9.6}, "spread_in_decades": 1.3, "rate_over_that_with_D_for_every_moving_H": 1.9}}, "electrons_in_HSE06": {"gap of Si, eV": 1.13, "start": {"iao_charges": {"O237": -0.72, "H238": 0.39, "H239": 0.38, "Si6": 0.31, "Si156": 1.37}}, "top": {"iao_charges": {"O237": -0.8, "H238": 0.37, "H239": 0.14, "Si6": 0.44, "Si156": 1.47}}, "end": {"iao_charges": {"O237": -0.88, "H238": 0.37, "H239": -0.15, "Si6": 0.66, "Si156": 1.62}}}, "ends_in_HSE06": {"start": [{"atom": "O237", "bonds_angstrom": {"H239": 0.964, "H238": 0.97}, "bond_angles_degrees": [104.0]}, {"atom": "H238", "bonds_angstrom": {"O237": 0.97}}, {"atom": "H239", "bonds_angstrom": {"O237": 0.964}}, {"atom": "Si6", "bonds_angstrom": {"N142": 1.765, "Si156": 2.264, "Si15": 2.269, "Si14": 2.315}, "bond_angles_degrees": [95.0, 106.7, 109.4, 110.5, 111.5, 122.2]}, {"atom": "Si156", "bonds_angstrom": {"O193": 1.612, "O220": 1.649, "N130": 1.756, "Si6": 2.264}, "bond_angles_degrees": [99.1, 105.3, 106.6, 111.0, 116.3, 118.9]}], "end": [{"atom": "O237", "bonds_angstrom": {"H238": 0.962, "Si18": 1.764}, "bond_angles_degrees": [114.6]}, {"atom": "H238", "bonds_angstrom": {"O237": 0.962}}, {"atom": "H239", "bonds_angstrom": {"Si156": 1.54, "Si6": 1.585}, "bond_angles_degrees": [129.2]}, {"atom": "Si6", "bonds_angstrom": {"H239": 1.585, "N142": 1.736, "Si15": 2.261, "Si14": 2.311}, "bond_angles_degrees": [83.2, 95.1, 110.1, 116.4, 121.3, 126.2]}, {"atom": "Si156", "bonds_angstrom": {"H239": 1.54, "O193": 1.584, "O220": 1.6, "N130": 1.705}, "bond_angles_degrees": [94.9, 98.4, 107.6, 115.2, 117.0, 118.4]}]}, "near_atoms_in_HSE06_angstrom": {"start": {"H239": [1.06, -1.71, -0.35], "O237": [1.14, -2.49, 0.22], "Si156": [0.01, 1.04, -1.28], "Si6": [-1.41, 1.06, 0.48], "H238": [1.08, -3.23, -0.4], "O220": [0.4, -0.45, -1.89], "Si15": [-1.1, -0.78, 1.78], "O193": [1.39, 1.67, -0.72], "Si5": [-1.64, -2.53, 0.26], "Si18": [3.02, -0.45, 1.48], "N142": [-2.86, 1.28, -0.5], "N137": [-1.03, -2.71, -1.41], "Si7": [2.72, 1.59, 0.22], "Si27": [1.01, -0.51, 2.9], "N130": [-0.94, 1.96, -2.43], "Si177": [-0.16, -1.8, -2.62], "Si14": [-1.12, 3.01, 1.68], "Si181": [-2.64, 1.58, -2.22], "O121": [-1.44, 3.8, 0.24], "O226": [3.28, -2.26, -1.42], "N127": [1.22, -2.71, -3.17], "Si9": [3.74, -2.38, 0.15], "Si1": [-4.39, 1.33, 0.3], "Si153": [-0.31, 3.43, -3.05], "Si174": [2.87, -2.25, -2.99], "O234": [1.37, -4.86, -1.66], "Si16": [3.03, -4.21, 1.63], "Si158": [0.98, -4.43, -3.19]}, "top, those over 0.1 Å from the start": {"H239": [0.0, 0.0, 0.0], "O237": [1.12, -0.95, 0.24], "Si156": [0.14, 1.03, -1.45], "H238": [1.39, -1.3, -0.61], "O220": [0.42, -0.36, -2.24], "Si15": [-1.17, -0.81, 1.91], "O193": [1.44, 1.76, -0.86], "Si18": [2.66, -0.52, 1.29], "N142": [-2.77, 1.2, -0.48], "Si27": [0.94, -0.49, 3.02], "O226": [3.17, -2.29, -1.41]}, "end, those over 0.1 Å from the start": {"H239": [-0.57, 0.4, -0.34], "O237": [1.27, -1.34, 0.39], "Si156": [0.16, 1.03, -1.54], "Si6": [-1.57, 1.07, 0.69], "H238": [1.49, -1.82, -0.42], "O220": [0.51, -0.36, -2.24], "Si15": [-1.15, -0.79, 1.9], "Si18": [2.66, -0.63, 1.21], "N137": [-0.93, -2.64, -1.39], "Si27": [0.96, -0.43, 2.99], "Si177": [-0.1, -1.81, -2.7], "O226": [3.27, -2.37, -1.46], "Si9": [3.86, -2.39, 0.08]}}, "other_routes_in_r²SCAN": ["Its top lies 0.00 eV over the given one's, and in it Si156–H239 also forms.", "Its top lies 0.33 eV over the given one's, and in it Si4–O237 also breaks and Si156–H239 also forms."], "run_times": ["r²SCAN relaxation in our DFT code (236 atoms): 60 s on 16 vCPUs (AMD EPYC).", "r²SCAN single point with a search for lower states in our DFT code, 2 runs (236 to 239 atoms): 92 to 93 s each on 16 vCPUs (AMD EPYC).", "sketches of the reaction's routes from a model of springs: 3 s on 2 vCPUs (AMD EPYC).", "searches for saddles and their ends with a learned potential, and not DFT (239 atoms): 73 s on one shared H100.", "r²SCAN single point in our DFT code, 7 runs (239 atoms): 27 to 84 s each on 16 vCPUs (AMD EPYC, Intel Xeon).", "r²SCAN relaxation of a reaction's end in our DFT code, 12 runs (239 atoms): 73 to 348 s each on 16 vCPUs (AMD EPYC, AMD EPYC 9755, Intel Xeon).", "search of the reaction's routes with the learned potential PET-MAD (239 atoms): 1,116 s on 16 vCPUs (AMD EPYC).", "r²SCAN relaxation of a reaction's end in our DFT code, 2 runs (239 atoms): 18 s each on one H100.", "r²SCAN elastic band in our DFT code, 3 runs (239 atoms): 50 to 110 s each on one H100.", "r²SCAN single point with a search for lower states in our DFT code, 2 runs (239 atoms): 10 to 17 s each on one H100.", "HSE06 relaxation in our DFT code (236 atoms): 245 s on 16 vCPUs (AMD EPYC).", "HSE06 single point with a search for lower states in our DFT code (236 atoms): 29 s on one H200.", "HSE06 relaxation of a reaction's end in our DFT code (239 atoms): 432 s on 16 vCPUs (Intel Xeon).", "HSE06 relaxation of a reaction's end in our DFT code (239 atoms): 15 s on one H100.", "HSE06 elastic band in our DFT code (239 atoms): 3,449 s on 32 vCPUs (AMD EPYC 9755).", "HSE06 single point with a search for lower states in our DFT code, 3 runs (239 atoms): 29 to 41 s each on one H100.", "HISS single point with a search for lower states in our DFT code, 3 runs (239 atoms): 51 to 60 s each on one H100.", "HISS single point with a search for lower states in our DFT code (236 atoms): 48 s on one H200.", "RPBE single point with a search for lower states in our DFT code, 2 runs (239 atoms): 10 s each on one H100.", "RPBE single point with a search for lower states in our DFT code, 2 runs (236 to 239 atoms): 55 to 75 s each on 16 vCPUs (AMD EPYC).", "r²SCAN+rVV10 single point with a search for lower states in our DFT code, 2 runs (236 to 239 atoms): 85 to 316 s each on 16 vCPUs (AMD EPYC, Intel Xeon).", "r²SCAN+rVV10 single point with a search for lower states in our DFT code, 2 runs (239 atoms): 11 to 21 s each on one H100.", "r²SCAN displacements of hydrogen in our DFT code, 3 runs (239 atoms): 110 to 401 s each on 16 vCPUs (AMD EPYC, Intel Xeon)."]}